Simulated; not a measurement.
{"series": "Ions by the loss of Et from BEt₃₋ₙClₙ, in the gas", "what_changes": "the number of Et ligands that Cl replaces, n", "about": "These values are gathered from the members' own records, and the series may have further members that aren't given here. A pair of members is compared in the methods that have both. The methods disagree on it if two put it in opposite orders, each by more than any stated margin, and it's otherwise too close to tell if one is within that margin. Signs are counted likewise. A percentage is null where the mean size is within the margin. Agreement between methods doesn't show that they're right.", "quantities": [{"quantity": "the threshold at 0 K of dissociative attachment, with the electron on what is lost, in eV", "methods_and_checks": ["A threshold is the least energy that an electron has to bring for the parts at rest, with no barrier or resonance calculated, and a negative one means that the step gives out energy. Single points in PySCF, in a triple-zeta basis with diffuse functions (quadruple zeta for CCSD(T)), on ωB97X-D3(BJ) structures, with a shared spin–orbit shift and, unless the value is vertical, zero-point energy. A member may never have been made. Each ion has the lowest form that any start reached. Other isomers weren't searched for, and may lie lower. Thresholds of attachment aren't checked against measurements."], "members": [{"member": "e⁻ + BEt3 → BEt2 + C2H5⁻", "ωB97M-V": 4.56, "PBE0-D3(BJ)": 4.48, "r²SCAN-D4": 4.33, "B2GP-PLYP-D3(BJ)": 4.49, "CCSD(T)": 4.48}, {"member": "e⁻ + BEt2Cl → BEtCl + C2H5⁻", "ωB97M-V": 4.65, "PBE0-D3(BJ)": 4.56, "r²SCAN-D4": 4.39, "B2GP-PLYP-D3(BJ)": 4.57, "CCSD(T)": 4.55}, {"member": "e⁻ + BEtCl2 → BCl2 + C2H5⁻", "ωB97M-V": 4.71, "PBE0-D3(BJ)": 4.63, "r²SCAN-D4": 4.44, "B2GP-PLYP-D3(BJ)": 4.65, "CCSD(T)": 4.6}], "agreement": {"margin": 0.05, "all methods": {"on_each_member's_sign": {"agree": 3, "disagree": 0}, "on_each_pair's_order": {"agree": 2, "disagree": 0, "too_close_to_tell": 1}}, "PBE0-D3(BJ) against ωB97M-V": {"on_each_member's_sign": {"agree": 3, "disagree": 0}, "on_each_pair's_order": {"agree": 3, "disagree": 0}, "mean_difference": -0.0833, "mean_absolute_difference_as_percent_of_the_mean_size": 1.8, "mean_absolute_difference_in_changes_between_members_as_percent_of_their_mean_size": 6.7}, "r²SCAN-D4 against ωB97M-V": {"on_each_member's_sign": {"agree": 3, "disagree": 0}, "on_each_pair's_order": {"agree": 2, "disagree": 0, "too_close_to_tell": 1}, "mean_difference": -0.253, "mean_absolute_difference_as_percent_of_the_mean_size": 5.5, "mean_absolute_difference_in_changes_between_members_as_percent_of_their_mean_size": 26.7}, "B2GP-PLYP-D3(BJ) against ωB97M-V": {"on_each_member's_sign": {"agree": 3, "disagree": 0}, "on_each_pair's_order": {"agree": 3, "disagree": 0}, "mean_difference": -0.07, "mean_absolute_difference_as_percent_of_the_mean_size": 1.5, "mean_absolute_difference_in_changes_between_members_as_percent_of_their_mean_size": 13.3}, "CCSD(T) against ωB97M-V": {"on_each_member's_sign": {"agree": 3, "disagree": 0}, "on_each_pair's_order": {"agree": 2, "disagree": 0, "too_close_to_tell": 1}, "mean_difference": -0.0967, "mean_absolute_difference_as_percent_of_the_mean_size": 2.1, "mean_absolute_difference_in_changes_between_members_as_percent_of_their_mean_size": 20.0}}}, {"quantity": "the threshold at 0 K of dissociative ionisation, in eV", "methods_and_checks": ["A threshold is the least energy that an electron has to bring for the parts at rest, with no barrier or resonance calculated, and a negative one means that the step gives out energy. Single points in PySCF, in a triple-zeta basis with diffuse functions (quadruple zeta for CCSD(T)), on ωB97X-D3(BJ) structures, with a shared spin–orbit shift and, unless the value is vertical, zero-point energy. A member may never have been made. Each ion has the lowest form that any start reached. Other isomers weren't searched for, and may lie lower. The check that follows covers only the members that are marked as within it. On 16 measured thresholds of dissociative ionisation (of halomethanes, three hydrides and three carbonyls), ωB97M-V is off by a mean of 0.25 eV (2.1%), which passes the limit of 3% that was set beforehand, as do its trends."], "members": [{"member": "e⁻ + BEt3 → BEt2⁺ + C2H5 + 2 e⁻", "ωB97M-V": 10.06, "PBE0-D3(BJ)": 10.01, "r²SCAN-D4": 9.85, "B2GP-PLYP-D3(BJ)": 9.99, "CCSD(T)": 10.19}, {"member": "e⁻ + BEt2Cl → BEtCl⁺ + C2H5 + 2 e⁻", "ωB97M-V": 10.83, "PBE0-D3(BJ)": 10.82, "r²SCAN-D4": 10.64, "B2GP-PLYP-D3(BJ)": 10.77, "CCSD(T)": 10.92}, {"member": "e⁻ + BEtCl2 → BCl2⁺ + C2H5 + 2 e⁻", "ωB97M-V": 11.67, "PBE0-D3(BJ)": 11.68, "r²SCAN-D4": 11.48, "B2GP-PLYP-D3(BJ)": 11.61, "CCSD(T)": 11.72}], "agreement": {"margin": 0.05, "all methods": {"on_each_member's_sign": {"agree": 3, "disagree": 0}, "on_each_pair's_order": {"agree": 3, "disagree": 0}}, "PBE0-D3(BJ) against ωB97M-V": {"on_each_member's_sign": {"agree": 3, "disagree": 0}, "on_each_pair's_order": {"agree": 3, "disagree": 0}, "mean_difference": -0.0167, "mean_absolute_difference_as_percent_of_the_mean_size": 0.2, "mean_absolute_difference_in_changes_between_members_as_percent_of_their_mean_size": 3.7}, "r²SCAN-D4 against ωB97M-V": {"on_each_member's_sign": {"agree": 3, "disagree": 0}, "on_each_pair's_order": {"agree": 3, "disagree": 0}, "mean_difference": -0.197, "mean_absolute_difference_as_percent_of_the_mean_size": 1.8, "mean_absolute_difference_in_changes_between_members_as_percent_of_their_mean_size": 1.2}, "B2GP-PLYP-D3(BJ) against ωB97M-V": {"on_each_member's_sign": {"agree": 3, "disagree": 0}, "on_each_pair's_order": {"agree": 3, "disagree": 0}, "mean_difference": -0.0633, "mean_absolute_difference_as_percent_of_the_mean_size": 0.6, "mean_absolute_difference_in_changes_between_members_as_percent_of_their_mean_size": 0.6}, "CCSD(T) against ωB97M-V": {"on_each_member's_sign": {"agree": 3, "disagree": 0}, "on_each_pair's_order": {"agree": 3, "disagree": 0}, "mean_difference": 0.09, "mean_absolute_difference_as_percent_of_the_mean_size": 0.8, "mean_absolute_difference_in_changes_between_members_as_percent_of_their_mean_size": 5.0}}}, {"quantity": "the threshold at 0 K of dissociative attachment, with the electron on what remains, in eV", "methods_and_checks": ["A threshold is the least energy that an electron has to bring for the parts at rest, with no barrier or resonance calculated, and a negative one means that the step gives out energy. Single points in PySCF, in a triple-zeta basis with diffuse functions (quadruple zeta for CCSD(T)), on ωB97X-D3(BJ) structures, with a shared spin–orbit shift and, unless the value is vertical, zero-point energy. A member may never have been made. Each ion has the lowest form that any start reached. Other isomers weren't searched for, and may lie lower. Thresholds of attachment aren't checked against measurements."], "members": [{"member": "e⁻ + BEt3 → BEt2⁻ + C2H5", "ωB97M-V": 4.04, "PBE0-D3(BJ)": 3.98, "r²SCAN-D4": 3.81, "B2GP-PLYP-D3(BJ)": 3.97, "CCSD(T)": 3.89}, {"member": "e⁻ + BEt2Cl → BEtCl⁻ + C2H5", "ωB97M-V": 3.64, "PBE0-D3(BJ)": 3.66, "r²SCAN-D4": 3.5, "B2GP-PLYP-D3(BJ)": 3.65, "CCSD(T)": 3.55}, {"member": "e⁻ + BEtCl2 → BCl2⁻ + C2H5", "ωB97M-V": 3.04, "PBE0-D3(BJ)": 3.08, "r²SCAN-D4": 2.91, "B2GP-PLYP-D3(BJ)": 3.08, "CCSD(T)": 2.95}], "agreement": {"margin": 0.05, "all methods": {"on_each_member's_sign": {"agree": 3, "disagree": 0}, "on_each_pair's_order": {"agree": 3, "disagree": 0}}, "PBE0-D3(BJ) against ωB97M-V": {"on_each_member's_sign": {"agree": 3, "disagree": 0}, "on_each_pair's_order": {"agree": 3, "disagree": 0}, "mean_difference": 0.0, "mean_absolute_difference_as_percent_of_the_mean_size": 1.1, "mean_absolute_difference_in_changes_between_members_as_percent_of_their_mean_size": 10.0}, "r²SCAN-D4 against ωB97M-V": {"on_each_member's_sign": {"agree": 3, "disagree": 0}, "on_each_pair's_order": {"agree": 3, "disagree": 0}, "mean_difference": -0.167, "mean_absolute_difference_as_percent_of_the_mean_size": 4.7, "mean_absolute_difference_in_changes_between_members_as_percent_of_their_mean_size": 10.0}, "B2GP-PLYP-D3(BJ) against ωB97M-V": {"on_each_member's_sign": {"agree": 3, "disagree": 0}, "on_each_pair's_order": {"agree": 3, "disagree": 0}, "mean_difference": -0.00667, "mean_absolute_difference_as_percent_of_the_mean_size": 1.1, "mean_absolute_difference_in_changes_between_members_as_percent_of_their_mean_size": 11.0}, "CCSD(T) against ωB97M-V": {"on_each_member's_sign": {"agree": 3, "disagree": 0}, "on_each_pair's_order": {"agree": 3, "disagree": 0}, "mean_difference": -0.11, "mean_absolute_difference_as_percent_of_the_mean_size": 3.1, "mean_absolute_difference_in_changes_between_members_as_percent_of_their_mean_size": 6.0}}}]}